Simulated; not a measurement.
{"property": "adsorption energy", "adsorbate": "WCl6", "adsorbate_name": "tungsten hexachloride", "adsorbate_formula": "Cl6W", "surface": "bare Ru(0001)", "series": ["Adsorption of compounds of W on bare Ru(0001), changing the ligands", "Adsorption of WCl6 on the close-packed faces of bare metals, changing the metal", "Adsorption of WCl6 on the metals, nitrides and oxides that meet in selective deposition, changing the surface", "Adsorption of WCl6 on Ru(0001), changing how the surface is ended"], "definition": "The energy of the slab with one adsorbate, less those of the relaxed clean slab and the free adsorbate, so that a negative one means binding. It has no zero-point, thermal or spin–orbit term.", "method": "Plane-wave PAW DFT, with a dipole correction and Gaussian smearing of 0.2 eV, extrapolated to none. r²SCAN+rVV10 relaxed the slabs at a cutoff of 570 eV with a shifted 2×2 mesh, and their energies are single points with a shifted 3×3 mesh. rev-vdW-DF2 and vdW-DF2 each relaxed the lowest structure and its references again, with no search of its own (so a looser form may be lower in it) and with the slab scaled to its own lattice, at 510 eV (570 for vdW-DF2). The free adsorbate is in a box, at Γ with 0.01 eV of smearing. The DFT code's cutoffs are the middle of a smooth edge, and its single points have its search for lower electronic states. Its runs with the adsorbate are spin-polarised, with a free moment.", "slab": "The slab was cut from the bulk crystal, with 4 atomic layers. The lowest 2 are held at the bulk's places. Its cell has 64 Ru, and one adsorbate on one side, which is 0.99 per nm².", "search": "The learned potential PET-MAD with D3 and another learned potential proposed poses from 240 starts and 48 further moves. DFT took a few steps in 13 trials, and went on to relax 6. The search was for the whole molecule, and didn't look for its reactions, whose products may lie much lower. Starts were put in contact, so a barrier may lie between the gas and a structure here.", "known_errors": "Against 16 measured energies of NH₃ and small organic molecules on Cu, Ag, Au and Pt, r²SCAN+rVV10 failed our check. It missed them by 0.22 eV on average (31% of their mean), always binding too strongly, and changes between like cases by 0.22 eV (42%). The other methods' errors in the energies were 11% in rev-vdW-DF2, 34% in vdW-DF2 and 55% in RPBE (4 cases). None of those adsorbates had Cl or W. Against the RPA on its own structures, on Cu, Ru, Mo and TiN, r²SCAN+rVV10 bound molecules more strongly by 0.42 eV on average (44%, in 38 cases), and atoms and radicals by 0.45 eV (12%, in 17). rev-vdW-DF2 did so by 21% and 13%. In 70 random cases, two searches that were at least as thorough as this one differed by over 0.05 eV in five (by up to 1.2 eV, or about 50%), and in a sixth only one of them found a minimum with the molecule whole. So a lower structure is missed in a few per cent or more. In 25 cases, 1.3 to 2 times the area moved the energy by 0.02 eV on average (1%), and 0.19 at most. On ten metallic faces two more held layers moved CO's and O's energies by 0.06 eV on average (2%), and by 0.13 at most.", "adsorption_energy_eV": {"r²SCAN+rVV10": -4.0, "rev-vdW-DF2": -3.4, "vdW-DF2": -2.07}, "agreement": "The 3 functionals agree on the sign. They span 1.93 eV, or 48% of r²SCAN+rVV10's value.", "lower_product_from_another_start": {"about": "So in r²SCAN+rVV10 the whole adsorbate is at best metastable. The barrier to this wasn't calculated and may be high, and other products may lie lower.", "binding": "It is split into Cl4W (bonded to the surface's Ru) and 2 × Cl (bonded to the surface's Ru). Within the adsorbate 2 W–Cl bonds opened.", "energy_from_the_same_zero_eV": {"r²SCAN+rVV10": -7.31, "rev-vdW-DF2": -6.52, "vdW-DF2": -4.75}}, "log10_of_the_desorption_rate_per_s": {"about": "Only an estimate, which takes the binding energy for the barrier. Its prefactor of 1e16 per second is assumed, and could be off by two or three powers of ten. Each 0.1 eV of error in the energy is about another, and r²SCAN+rVV10 mostly binds too strongly, so the true rate is probably higher, and may lie outside the range. A reaction may come first.", "150 °C": {"r²SCAN+rVV10": -32, "range_over_the_functionals": [-32, -9]}, "300 °C": {"r²SCAN+rVV10": -19, "range_over_the_functionals": [-19, -2]}}, "in_r²SCAN+rVV10": {"geometry": {"about": "A bond here is a distance within 0.4 Å of the sum of two covalent radii, or 0.3 Å with H.", "binding": "2 of its Cl are each bonded to 1 Ru of the surface; its W is bonded to 1 Ru of the surface; 2 of its Cl are each bonded to 2 Ru of the surface.", "bonds_to_the_surface": {"adsorbate Cl (which had bonds to 1 W) to surface Ru": {"ang": [2.37, 2.38, 2.46, 2.46, 2.51, 2.51], "bond_index_ICOBI": [0.34, 0.34, 0.26, 0.26, 0.23, 0.22]}, "adsorbate W (which had bonds to 6 Cl) to surface Ru": {"ang": [3.0], "bond_index_ICOBI": [0.39]}}, "height_of_its_lowest_Cl_over_the_outermost_Ru_ang": 2.07, "its_most_changed_bonds_free_and_adsorbed_ang": {"W–Cl": [[2.291, 2.496], [2.291, 2.492], [2.291, 2.462], [2.291, 2.462]]}, "largest_move_in_the_slab_but_for_H_ang": {"Ru": 0.06}, "shortest_distance_to_its_periodic_images_ang": 6.46}, "parts_of_the_energy_eV": {"straining_the_slab": 0.12, "straining_the_adsorbate": 1.98, "between_its_periodic_images_without_the_slab": -0.01, "joining_the_two_in_those_shapes": -6.09}, "rVV10's_term_within_the_whole_eV": -0.97, "bader_charges_e": {"net_on_the_adsorbate's_atoms": -1.12, "at_its_closest_bonds_before_and_after": {"adsorbate W (which had bonds to 6 Cl)": [2.55, 1.87], "adsorbate Cl (which had bonds to 1 W)": [-0.42, -0.51], "surface Ru": [-0.06, 0.12]}}, "dipole_of_the_free_adsorbate_debye": 0.0, "work_function_clean_and_covered_eV": [5.15, 5.59], "d_band_centre_of_the_clean_site_from_the_fermi_level_eV": {"Ru": -1.59}, "moments_muB": {"free_adsorbate": 0.0, "clean_slab": 0.0, "slab_with_the_adsorbate": 0.85, "of_which_on_the_adsorbate_by_hirshfeld": 1.13, "largest_on_an_atom_of_the_slab": {"Ru": -0.08}}, "other_relaxed_structures": [{"binding": "3 of its Cl are each bonded to 2 Ru of the surface.", "closest_bonds": ["adsorbate Cl (which had bonds to 1 W) to surface Ru, 2.52 Å", "adsorbate Cl (which had bonds to 1 W) to surface Ru, 2.52 Å"], "spin": "Unlike the main structure, this one was calculated without spin, and wasn't tested for a magnetic state.", "energy_from_the_same_zero_eV": -3.16}, {"binding": "It is split into Cl5W (bonded to the surface's Ru) and Cl (bonded to the surface's Ru). Within the adsorbate 1 W–Cl bond opened.", "spin": "Unlike the main structure, this one was calculated without spin, and wasn't tested for a magnetic state.", "energy_from_the_same_zero_eV": -6.77}], "structure": {"about": "In Å, from the slab's nearest atom, with z along the outward normal.", "cell_ang": [[10.788, 0.0, 0.0], [-5.394, 9.343, 0.0], [0.0, 0.0, 27.0]], "adsorbate": ["W 2.30 -0.24 2.98", "Cl 1.61 -2.52 2.36", "Cl 2.66 2.06 2.07", "Cl 1.20 -0.87 4.91", "Cl -0.02 0.30 2.36", "Cl 3.82 0.63 4.50", "Cl 4.46 -1.08 2.06"], "nearest_atoms_of_the_slab": ["Ru 0.00 0.00 0.00", "Ru 1.37 -2.38 0.00", "Ru 1.40 2.37 -0.01", "Ru 4.11 -2.35 -0.01", "Ru 5.43 -0.03 0.00", "Ru 4.06 2.35 0.01", "Ru 2.67 -0.05 0.01", "Ru 2.72 4.70 -0.02", "Ru 6.80 -2.37 -0.02", "Ru -1.35 2.34 -0.02", "Ru 2.72 -4.72 -0.02", "Ru -2.70 -0.01 -0.02", "Ru 0.01 -4.71 -0.02", "Ru -1.35 -2.36 -0.02"]}}, "as_the_other_functionals_relaxed_it": {"rev-vdW-DF2": {"lattice_longer_by_percent": 0.5, "bond_from_its_Cl_to_Ru_ang": 2.37}, "vdW-DF2": {"lattice_longer_by_percent": 3.6, "binding": "2 of its Cl are each bonded to 1 Ru of the surface; 2 of its Cl are each bonded to 2 Ru of the surface; its W is bonded to 1 Ru of the surface.", "bond_from_its_Cl_to_Ru_ang": 2.49}}, "orbital_levels_from_the_vacuum_eV": {"about": "An empty level within 1.2 eV of the vacuum is left out.", "r²SCAN+rVV10": {"free_adsorbate": {"highest_filled": -8.13, "lowest_empty": -5.73}}}, "runs_below": "They are those on the slab with its adsorbate, and any that ran out of memory. The references' had like inputs, and are left out with their warnings. The first steps were stopped after six on purpose, which the DFT code can call a failure.", "run_times": ["relaxations with a learned potential, and not DFT (71 atoms): 31 s on one shared H100.", "search for poses with the learned potential PET-MAD-S 1.6.0 and D3 (71 atoms): 530 s on 16 vCPUs (Intel Xeon).", "r²SCAN+rVV10 first steps from several poses in the DFT code, 4 runs (71 atoms): 299 to 764 s each on 8 vCPUs (AMD EPYC).", "r²SCAN+rVV10 relaxation, 5 runs (71 atoms): 208 to 1,809 s each on 8 vCPUs (AMD EPYC).", "r²SCAN+rVV10 single point, 4 runs (71 atoms): 868 to 1,073 s each on 16 vCPUs (AMD EPYC).", "r²SCAN+rVV10 single point, 3 runs (71 atoms): 336 to 620 s each on 8 vCPUs (AMD EPYC).", "rev-vdW-DF2 relaxation, 2 runs (71 atoms): 298 to 521 s each on 8 vCPUs (AMD EPYC, Intel Xeon).", "rev-vdW-DF2 single point (71 atoms): 864 s on 16 vCPUs (Intel Xeon).", "vdW-DF2 relaxation, 2 runs (71 atoms): 278 to 674 s each on 8 vCPUs (AMD EPYC).", "vdW-DF2 single point (71 atoms): 946 s on 16 vCPUs (Intel Xeon).", "rev-vdW-DF2 single point (71 atoms): 119 s on 8 vCPUs (AMD EPYC).", "vdW-DF2 single point (71 atoms): 95 s on 8 vCPUs (AMD EPYC)."]}